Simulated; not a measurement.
{"formula": "CsKSnSeS2", "space_group": "C2/m", "property": "refractive index and optical absorption", "method": {"name": "r²SCAN+rVV10 by independent particles, moved to HSE06's gap, without excitons, local fields, phonons or spin–orbit coupling", "program": "dft", "known_error": "In our tests on 54 crystals with direct gaps over 1.2 eV, it missed the refractive index measured below the gap by 3% on average, while Abbe numbers were about a quarter too high, and absorption near the edge was often only half the measured."}, "notes": ["The onsets share the error of HSE06's gap. In our tests on 150 semiconductors to which it gave 1 to 4 eV, HSE06 missed the measured gap by 0.3 eV on average, and was up to about 1 eV too narrow in ionic ones.", "The remaining notes are on the crystal's structure and ground state.", "The gap in r²SCAN+rVV10 is typically 20 to 30% too narrow, by our tests."], "caution": "Some of these results are doubtful; see the notes after them.", "values": {"refractive_index_at_long_wavelengths": 2.04, "electronic_permittivity": 4.15, "refractive_index_at_589_nm": 2.13, "refractive_index_at_589_nm_by_polarisation": {"along b": 2.03, "perpendicular to the bc plane": 2.14, "along c": 2.22}, "birefringence_at_long_wavelengths": 0.16, "birefringence_at_589_nm": 0.192, "abbe_number": 14, "onset_of_direct_absorption_at_1_per_μm_eV": 3.19, "onset_above_band_gap_eV": 0.15, "onset_of_direct_absorption_at_10_per_μm_eV": 3.76, "direct_absorption_at_589_nm_per_μm": 0, "efficiency_of_an_ideal_solar_cell_0.5_μm_thick_by_direct_absorption_percent": 2.7}, "structure": {"cell": {"a": 14.072, "b": 7.042, "c": 10.236, "beta": 127.69}, "sites": [["Cs", "4i", 0.2027, 0, 0.8342], ["K", "4i", 0.4212, 0, 0.6336], ["Sn", "4i", 0.1294, 0, 0.1973], ["Se", "4i", 0.1237, 0, 0.4326], ["S", "4g", 0, 0.2568, 0], ["S", "4i", 0.3168, 0, 0.2514]], "relaxed_in": "r²SCAN+rVV10", "starting_structure": "a calculated one from the Open Quantum Materials Database"}, "ground_state": {"method": "r²SCAN+rVV10", "program": "dft", "energy_above_hull_meV_per_atom": 0, "magnetic_order": "none"}, "notes_on_the_results": {"notes": ["Every transition is moved up by 0.58 eV, which makes the least direct gap 3.17 eV, as in HSE06. The band gap in HSE06 is 3.04 eV, and without phonons nothing is absorbed between the two.", "The transition across r²SCAN+rVV10's least direct gap, at Γ, is allowed: its Kane energy 2|p|²/m is 2.34 eV, as a mean over polarisations. That is summed over the 2 transitions within about 0.03 eV of the lowest.", "Some polarisation reaches 1 per μm at 3.17 eV, and at 3.43 eV all of them do, a spread of 0.26 eV. The first polarisation lies along b and the last at 16° from c, 90° apart.", "Up to 10 eV, the mean ε₂, smoothed by 0.1 eV, has peaks of 3.6 at 4.6 eV, 5.8 at 5.9 eV, 7.9 at 6.7 eV and 6.4 at 7.7 eV.", "Sunlight (AM1.5G) offers 1.7 mA/cm² above the band gap of 3.04 eV, of which a film 500 nm thick on a mirror, with no reflection at its front, absorbs 1.1 by direct transitions. With only the radiative loss of a perfect absorber with that gap, a film's efficiency would be 2.7%.", "Spin–orbit coupling, which is left out, narrows the least direct gap by 0.07 eV, and may move the onsets by as much.", "The remaining notes are on the crystal's structure and ground state.", "The crystal's relaxation began in space group P-1 with 12 atoms in the primitive cell, and ended within 0.03 Å of the higher symmetry of space group C2/m."]}, "run_times": {"this_property": ["HSE06 single point with band energies (12 atoms, 36 k-points, bands at 7 k-points): 23 s on 32 vCPUs (Intel Xeon).", "r²SCAN+rVV10 single point with independent-particle optics (12 atoms, 48 k-points, 130 bands, k·p interpolation between the k-points): 23 s on 16 vCPUs (AMD EPYC).", "r²SCAN+rVV10 single point with independent-particle optics (12 atoms, 48 k-points, 1 k-point for the optics, 29 empty bands): 23 s on 16 vCPUs (Intel Xeon).", "Together these used 25 vCPU-minutes."]}}